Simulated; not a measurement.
{"formula": "K2AgBiF6", "space_group": "P2_1/c", "property": "electric field gradients and quadrupole couplings", "method": {"name": "r²SCAN", "program": "dft", "known_error": "In our tests on 74 crystals, 83 quadrupole couplings of various elements lay typically 10% from the measured ones, and within 25% four times in five, though small ones can be far off."}, "notes": ["The gradients are for atoms at rest. Vzz is the tensor's principal value of largest size. A coupling is the size of eQVzz/h, for the isotope's tabulated quadrupole moment Q (Stone, IAEA, INDC(NDS)-0833, 2021, and for Bi arXiv:2503.19488). A site's number counts its element's sites in the structure's order. The gradients are calculated with harder PAW data than usual, which can change the gradients at elements other than Bi by about a tenth.", "Spin–orbit coupling is left out, which can move the gradients at and beside Bi. In our tests it moved some heavy elements' by next to nothing, and Bi's in Bi₂Se₃ by over half.", "The remaining notes are on the crystal's structure and ground state.", "r²SCAN puts Cu's and Ag's filled d levels too high, so such a compound's gap is typically 1 to 2 eV too narrow, and can close.", "With spin–orbit coupling a gap in r²SCAN is usually too narrow, so it needn't be nearer the real one than the gap without."], "caution": "Some of these results are doubtful; see the notes after them.", "structure": {"cell": {"a": 6.259, "b": 6.525, "c": 10.625, "beta": 123.79}, "sites": [["K", "4e", 0.2217, 0.0579, 0.7444], ["Ag", "2a", 0, 0, 0], ["Bi", "2d", 0.5, 0, 0.5], ["F", "4e", 0.1593, 0.1918, 0.4494], ["F", "4e", 0.2427, 0.7209, 0.4314], ["F", "4e", 0.376, 0.055, 0.2581]], "relaxed_in": "r²SCAN", "starting_structure": "a calculated one from the Alexandria database"}, "values": {"sites": {"K": {"Vzz_1e21_V_per_m2": -1.37, "asymmetry": 0.93, "isotope": "39K", "quadrupole_coupling_size_MHz": 2.0, "highest_NQR_line_MHz": 1.13}, "Ag": {"Vzz_1e21_V_per_m2": -2.46, "asymmetry": 0.33}, "Bi": {"Vzz_1e21_V_per_m2": 4.21, "asymmetry": 0.21, "Vzz_axis": "at 51° to its shortest bond (to F)", "isotope": "209Bi", "quadrupole_coupling_size_MHz": 42.9, "highest_NQR_line_MHz": 7.13}, "F1": {"Vzz_1e21_V_per_m2": 5.9, "asymmetry": 0.07}, "F2": {"Vzz_1e21_V_per_m2": 5.74, "asymmetry": 0.01}, "F3": {"Vzz_1e21_V_per_m2": 5.53, "asymmetry": 0.2}}}, "ground_state": {"method": "r²SCAN", "program": "dft", "energy_above_hull_meV_per_atom": 48, "magnetic_order": "none"}, "notes_on_the_results": {"notes": ["By Löwdin's projections, Bi's p orbital along the axis of Vzz holds 0.42 electrons, and the two across it 0.44 each on average. These counts move charge from anions to cations, so they compare only between sites with like neighbours, and to about 0.03 electron. In our tests an imbalance of under 0.2 electron followed the gradient poorly.", "Where the asymmetry is near 1, Vzz's sign and axis say little."]}, "run_times": {"this_property": ["r²SCAN single point with electric field gradients (20 atoms, 120 k-points, 800 eV cutoff): 53 s on 16 vCPUs (Intel Xeon).", "r²SCAN single point (20 atoms, 120 k-points): 22 s on 16 vCPUs (Intel Xeon).", "Together these used 20 vCPU-minutes."]}}